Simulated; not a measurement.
{"material": "amorphous SiO₂/largely crystalline HfO₂ with an oxide layer of 75% Lu and 25% Nb", "family": "dipole layers between amorphous silica and largely crystalline hafnia", "design": {"dopant": "Lu", "codopant": "Nb", "share": 25}, "added_cations_1e14_per_cm2": {"Lu": 5.44, "Nb": 1.81}, "method": "Learned potentials made this structure. NEP89 quenched the two films, and PET-MAD relaxed them, and then, with every mass set to 25 u, melted the middle of the stack at 5000 K, held it at 3200 K for 4.5 ps, cooled it to 1400 K in 9 ps and then to 100 K, and relaxed it. r²SCAN at 500 eV (PAW, Γ point, dipole correction) then relaxed it for up to 12 steps, towards 0.12 eV/Å. Atoms tagged 0 stayed where the potentials put them, and those tagged 2 moved as one body. The undoped stacks' and crystalline oxides' values were calculated beforehand in the DFT code, with the same PAW files. A threshold shift is the vacuum step of a blank, which is the same stack with a layer of HfO₂, less this stack's.", "check_against_measurements": "This method missed its check: for six elements, differences between mean shifts were 0.32 V off, where 0.25 was allowed and predicting no change gives 0.44. That supports a large change's direction, and not its size. The other quantities are unchecked. No measured shift was compared for Lu. No measured shift was compared for Nb.", "limits": "There is no silicon channel, gate metal or fixed charge, and the layer was put at the interface by hand. The potentials have no explicit long-range electrostatics. PET-MAD's energies favour large dipoles more than r²SCAN's do, so it probably exaggerates differences between layers. The slab's free faces can set its gap. The melt's height is fixed by an assumed volume for each oxide, which the added thickness mostly repeats.", "note": "This is one small glass. Its step scatters from glass to glass by 0.6 to 1.2 V, depending on the layer, so only the mean of many is a prediction. A state's shares are as the DFT code divides it among the atoms, and another division would give other shares.", "zero_of_the_shifts": "The blank only adds HfO₂ to HfO₂, which should shift nothing, yet its vacuum step lies 0.26 ± 0.05 V from that of the stack with no layer, for an unknown cause. So the zero of these shifts is unsure by about that much, and those from the blank were mostly more negative than the measured ones. This layer's mean shift is negative from the blank and positive from the stack with no layer, so the calculation doesn't show which way it moves a threshold.", "threshold_shift_of_all_cells_V": {"mean": -0.088, "standard_error": 0.078, "cells": 126, "mean_from_the_stack_with_no_layer": 0.186}, "r2SCAN": {"vacuum_step_hafnia_less_silica_eV": -1.407, "slab_gap_eV": 3.926, "highest_filled_state_shares": {"O": 0.96, "Si": 0.0, "Hf": 0.04, "Lu": 0.0, "Nb": 0.0}, "lowest_empty_state_shares": {"O": 0.36, "Si": 0.0, "Hf": 0.19, "Lu": 0.01, "Nb": 0.43}, "threshold_shift_V": 0.042, "largest_force_left_eV_per_angstrom": 0.098, "dopants": {"Lu": {"effective_coordination_number": 5.43, "oxygen_bond_angstrom": 2.215, "share_of_its_oxygens_on_Si": 0.37, "share_of_its_oxygens_on_Hf": 0.63}, "Nb": {"effective_coordination_number": 5.07, "oxygen_bond_angstrom": 1.956, "share_of_its_oxygens_on_Si": 0.1, "share_of_its_oxygens_on_Hf": 0.6}}, "Si_O_Si_bridges": 43, "oxygens_on_one_Si": 10, "O_O_bonds": 0}, "structure_from_the_learned_potentials": {"cell_angstrom": [10.5, 10.5, 29.0], "elements": "O O O O O Si Si O Si Si Si Si O O O O O O Si O O O Si O Si Si O Si Si O O O O O O Si O O O O Si O O O O Si Si Si O O O Si Si Si O O O O O O O Si O O O Si O O Si Si O O Hf O O O Hf Hf O O O O Hf O O Hf O O Hf O Hf O O O Hf O O O O O Hf Hf O O O O O O O Hf O O O O O O O Hf Hf Hf Hf O O O O O Hf O O Hf Hf O O Hf Hf O O Hf Hf O Hf Hf O O Lu O O Lu O Nb Lu O Lu O O O Lu Lu O O O Nb O O O O", "tags": "0001110111010010110000111011001110100011000101001010110000100111100011111221121121211121112222111222211222222112111211222111222222121121121112211111111111111111111111", "positions_angstrom": [[0.65, 7.372, 8.485], [7.923, 1.244, 8.713], [8.606, 9.774, 5.7], [2.61, 3.24, 12.809], [3.267, 10.046, 10.554], [7.776, 6.943, 9.84], [7.054, 9.508, 6.143], [6.436, 7.436, 10.6], [8.199, 2.797, 9.082], [5.325, 6.589, 11.427], [3.577, 5.791, 7.075], [1.243, 5.747, 15.587], [9.646, 9.429, 8.008], [1.666, 3.479, 5.148], [9.009, 7.948, 10.015], [0.365, 2.667, 7.246], [5.907, 1.968, 14.521], [1.644, 6.046, 11.13], [6.63, 6.561, 6.878], [2.725, 1.775, 6.77], [2.504, 6.864, 6.476], [7.392, 6.573, 8.323], [2.782, 2.606, 11.381], [10.007, 2.064, 12.928], [7.194, 4.403, 11.082], [6.426, 0.661, 8.451], [5.648, 0.349, 9.78], [9.581, 3.222, 11.862], [10.016, 9.482, 6.44], [9.395, 3.806, 5.376], [9.406, 2.888, 10.246], [8.211, 5.537, 10.547], [10.427, 4.524, 12.216], [0.58, 0.2, 6.257], [5.407, 10.308, 12.323], [1.262, 1.297, 7.26], [8.175, 3.65, 7.689], [7.003, 2.709, 5.449], [6.888, 3.358, 9.904], [4.061, 6.293, 10.526], [0.353, 3.848, 6.1], [1.536, 0.612, 8.688], [5.041, 6.431, 7.167], [4.215, 1.893, 11.227], [3.737, 4.37, 6.33], [0.764, 5.916, 12.516], [5.783, 1.675, 5.758], [3.136, 2.977, 5.764], [7.984, 3.582, 12.291], [4.432, 2.27, 5.031], [1.567, 5.621, 13.968], [7.929, 3.869, 6.102], [2.773, 5.405, 10.128], [1.78, 0.106, 10.196], [6.676, 9.743, 7.716], [6.801, 7.912, 5.973], [5.627, 1.62, 7.393], [6.175, 0.134, 5.317], [3.5, 0.737, 17.555], [0.434, 5.36, 6.716], [0.163, 8.031, 6.023], [10.284, 8.555, 9.228], [0.662, 9.412, 10.311], [5.928, 5.08, 11.766], [0.893, 4.196, 15.969], [0.928, 6.899, 6.929], [2.892, 5.455, 8.507], [7.207, 5.324, 5.991], [4.645, 0.341, 11.042], [9.576, 1.514, 14.445], [2.721, 3.804, 10.303], [10.435, 7.23, 12.859], [1.828, 0.087, 16.509], [1.446, 0.139, 21.956], [10.19, 8.244, 23.966], [7.559, 8.303, 13.501], [8.168, 5.912, 16.603], [3.193, 1.555, 22.439], [7.266, 9.44, 18.724], [10.201, 1.271, 20.338], [6.695, 0.186, 23.91], [10.343, 6.557, 15.983], [10.191, 6.804, 22.442], [8.835, 0.097, 14.242], [8.77, 4.328, 18.174], [8.345, 5.613, 19.839], [4.942, 7.918, 22.152], [8.6, 1.55, 18.084], [1.214, 0.093, 19.785], [5.097, 2.668, 17.956], [4.943, 9.392, 23.541], [8.454, 5.39, 21.956], [3.192, 0.186, 23.912], [8.439, 7.916, 22.154], [1.533, 5.317, 19.846], [2.836, 1.318, 20.202], [0.516, 9.122, 16.021], [6.689, 8.244, 23.969], [4.942, 2.67, 22.149], [6.694, 5.435, 23.911], [4.943, 4.141, 23.539], [10.294, 8.114, 17.681], [5.06, 7.309, 12.824], [10.195, 5.435, 23.916], [3.193, 5.437, 23.914], [3.193, 8.246, 23.966], [8.454, 0.138, 21.956], [1.445, 5.389, 21.957], [10.195, 0.184, 23.914], [8.418, 0.294, 19.712], [6.71, 4.244, 19.754], [8.443, 2.667, 22.154], [1.17, 6.705, 18.39], [7.983, 5.942, 14.606], [1.921, 9.196, 18.235], [1.442, 7.917, 22.155], [8.408, 8.32, 16.381], [3.112, 7.445, 18.1], [3.191, 6.806, 22.441], [6.69, 6.806, 22.442], [1.443, 9.391, 23.541], [1.617, 1.458, 11.102], [6.954, 1.592, 20.127], [4.51, 5.963, 18.149], [4.947, 0.143, 21.956], [10.195, 2.994, 23.963], [8.443, 9.39, 23.541], [6.691, 2.996, 23.965], [1.446, 2.667, 22.152], [1.445, 4.14, 23.541], [7.052, 2.831, 18.41], [3.195, 2.995, 23.965], [4.714, 8.609, 17.756], [5.025, 5.344, 19.936], [6.692, 1.557, 22.44], [10.225, 6.088, 20.408], [1.254, 3.71, 18.701], [8.446, 4.141, 23.54], [3.018, 2.494, 18.65], [6.276, 0.18, 16.442], [4.7, 1.53, 16.118], [10.194, 1.554, 22.439], [4.944, 5.391, 21.955], [3.166, 6.716, 20.159], [10.218, 2.874, 17.311], [5.471, 5.31, 14.438], [8.728, 6.894, 18.35], [2.024, 2.838, 14.654], [3.502, 3.262, 16.118], [6.464, 8.913, 17.141], [9.516, 8.324, 14.398], [8.803, 2.712, 15.217], [4.717, 5.0, 16.323], [5.59, 8.716, 15.1], [10.03, 9.422, 19.221], [1.121, 1.276, 18.017], [7.041, 3.763, 14.382], [6.587, 10.332, 13.998], [3.05, 0.838, 15.07], [6.826, 4.196, 16.58], [2.638, 6.375, 16.274], [6.28, 7.147, 14.31], [6.36, 6.833, 16.502], [3.44, 4.074, 19.901], [0.458, 1.41, 15.392], [6.659, 6.661, 20.331]]}, "structure_after_r2SCAN": {"cell_angstrom": [10.5, 10.5, 29.0], "elements": "O O O O O Si Si O Si Si Si Si O O O O O O Si O O O Si O Si Si O Si Si O O O O O O Si O O O O Si O O O O Si Si Si O O O Si Si Si O O O O O O O Si O O O Si O O Si Si O O Hf O O O Hf Hf O O O O Hf O O Hf O O Hf O Hf O O O Hf O O O O O Hf Hf O O O O O O O Hf O O O O O O O Hf Hf Hf Hf O O O O O Hf O O Hf Hf O O Hf Hf O O Hf Hf O Hf Hf O O Lu O O Lu O Nb Lu O Lu O O O Lu Lu O O O Nb O O O O", "tags": "0001110111010010110000111011001110100011000101001010110000100111100011111221121121211121112222111222211222222112111211222111222222121121121112211111111111111111111111", "positions_angstrom": [[0.65, 7.372, 8.485], [7.923, 1.244, 8.713], [8.606, 9.774, 5.7], [2.571, 3.184, 12.809], [3.242, 10.003, 10.466], [7.741, 6.925, 9.849], [7.054, 9.508, 6.143], [6.374, 7.386, 10.584], [8.162, 2.796, 9.069], [5.246, 6.545, 11.393], [3.577, 5.791, 7.075], [0.854, 5.559, 15.541], [9.646, 9.429, 8.008], [1.666, 3.479, 5.148], [8.972, 7.936, 10.001], [0.365, 2.667, 7.246], [5.54, 1.792, 14.463], [1.563, 5.959, 11.133], [6.63, 6.561, 6.878], [2.725, 1.775, 6.77], [2.504, 6.864, 6.476], [7.392, 6.573, 8.323], [2.734, 2.552, 11.376], [9.888, 1.971, 12.954], [7.155, 4.388, 11.066], [6.426, 0.661, 8.451], [5.662, 0.348, 9.787], [9.468, 3.119, 11.861], [10.016, 9.482, 6.44], [9.395, 3.806, 5.376], [9.346, 2.832, 10.244], [8.183, 5.52, 10.558], [10.35, 4.389, 12.184], [0.58, 0.2, 6.257], [5.274, 10.186, 12.277], [1.262, 1.297, 7.26], [8.175, 3.65, 7.689], [7.003, 2.709, 5.449], [6.838, 3.377, 9.861], [4.007, 6.176, 10.506], [0.353, 3.848, 6.1], [1.536, 0.612, 8.688], [5.041, 6.431, 7.167], [4.172, 1.848, 11.206], [3.737, 4.37, 6.33], [0.619, 5.815, 12.476], [5.783, 1.675, 5.758], [3.136, 2.977, 5.764], [7.879, 3.497, 12.266], [4.432, 2.27, 5.031], [1.326, 5.489, 13.959], [7.929, 3.869, 6.102], [2.698, 5.331, 10.116], [1.75, 0.07, 10.181], [6.676, 9.743, 7.716], [6.801, 7.912, 5.973], [5.627, 1.62, 7.393], [6.175, 0.134, 5.317], [3.064, 0.596, 17.464], [0.434, 5.36, 6.716], [0.163, 8.031, 6.023], [10.255, 8.534, 9.221], [0.634, 9.385, 10.299], [5.911, 5.066, 11.796], [0.462, 4.008, 15.866], [0.928, 6.899, 6.929], [2.892, 5.455, 8.507], [7.207, 5.324, 5.991], [4.594, 0.295, 10.992], [9.241, 1.378, 14.39], [2.631, 3.726, 10.268], [10.21, 7.081, 12.794], [1.407, -0.083, 16.445], [0.922, -0.071, 21.876], [9.667, 8.034, 23.886], [7.267, 8.136, 13.478], [7.746, 5.672, 16.537], [2.67, 1.346, 22.36], [6.789, 9.21, 18.686], [9.698, 1.079, 20.265], [6.171, -0.024, 23.831], [9.955, 6.379, 15.889], [9.668, 6.594, 22.363], [8.542, -0.039, 14.126], [8.299, 4.098, 18.114], [7.837, 5.416, 19.758], [4.418, 7.709, 22.073], [8.126, 1.342, 17.998], [0.717, -0.107, 19.718], [4.606, 2.546, 17.856], [4.419, 9.182, 23.461], [7.93, 5.18, 21.877], [2.669, -0.024, 23.833], [7.916, 7.706, 22.075], [1.02, 5.127, 19.765], [2.347, 1.118, 20.14], [0.133, 8.938, 15.959], [6.165, 8.035, 23.889], [4.419, 2.46, 22.069], [6.17, 5.225, 23.832], [4.419, 3.932, 23.46], [9.809, 7.942, 17.6], [4.829, 7.262, 12.746], [9.672, 5.225, 23.836], [2.669, 5.227, 23.834], [2.67, 8.036, 23.887], [7.93, -0.071, 21.877], [0.921, 5.179, 21.877], [9.671, -0.026, 23.834], [7.927, 0.106, 19.625], [6.225, 4.026, 19.671], [7.919, 2.458, 22.074], [0.692, 6.53, 18.333], [7.617, 5.748, 14.549], [1.491, 9.032, 18.209], [0.918, 7.707, 22.076], [8.041, 8.176, 16.323], [2.649, 7.264, 18.084], [2.668, 6.597, 22.362], [6.167, 6.596, 22.363], [0.919, 9.182, 23.462], [1.575, 1.384, 11.138], [6.451, 1.391, 20.021], [4.084, 5.798, 18.093], [4.424, -0.067, 21.876], [9.671, 2.785, 23.884], [7.92, 9.18, 23.462], [6.167, 2.786, 23.886], [0.922, 2.457, 22.072], [0.922, 3.931, 23.461], [6.572, 2.63, 18.31], [2.671, 2.785, 23.886], [4.246, 8.423, 17.642], [4.536, 5.101, 19.858], [6.168, 1.348, 22.361], [9.712, 5.882, 20.332], [0.779, 3.53, 18.606], [7.922, 3.931, 23.461], [2.542, 2.297, 18.602], [5.824, 0.034, 16.424], [4.244, 1.39, 16.002], [9.67, 1.344, 22.36], [4.42, 5.182, 21.875], [2.664, 6.504, 20.095], [9.775, 2.665, 17.239], [5.084, 5.201, 14.35], [8.277, 6.671, 18.264], [1.605, 2.678, 14.492], [3.108, 3.128, 15.912], [6.0, 8.736, 17.082], [9.209, 8.118, 14.353], [8.392, 2.555, 15.096], [4.27, 4.872, 16.227], [5.256, 8.576, 15.046], [9.547, 9.236, 19.141], [0.674, 1.084, 17.972], [6.616, 3.608, 14.25], [6.325, 10.188, 14.016], [2.606, 0.678, 14.97], [6.388, 4.009, 16.459], [2.222, 6.17, 16.279], [5.964, 6.994, 14.272], [5.979, 6.663, 16.435], [2.932, 3.872, 19.848], [0.042, 1.258, 15.415], [6.153, 6.445, 20.252]]}, "run_times": ["melt and quench of 2 cells with the learned potential PET-MAD, 64 runs (166 atoms): 3,004 to 6,030 s each on 4 vCPUs (AMD EPYC).", "r²SCAN relaxation, 127 runs (166 atoms): 113 to 1,209 s each on 16 vCPUs (AMD EPYC, Intel Xeon).", "HSE06 single point, 4 runs (166 atoms): 428 to 587 s each on 16 vCPUs (AMD EPYC)."]}